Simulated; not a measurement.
{"material": "amorphous Hf₀.₈Zr₀.₂O₂ on 4H-SiC", "family": "amorphous insulators on GaN and silicon carbide", "design": {"channel": "4H-SiC", "host": "Hf", "guest": "Zr", "share": 0.2, "nitrogen": 0}, "what": "one periodic stack of amorphous Hf₀.₈Zr₀.₂O₂ and 4H-SiC(0001), with two interfaces", "formula": "Hf24Zr6C120H24O72Si120", "method": "Quenched from the melt with the learned potential PET-MAD, and partly relaxed in r²SCAN with the channel's inner planes held. The barriers use this stack's line-up, HSE06 edges for the channel, and dielectric-dependent PBE0 edges for the vibrating glass. The channel is two mirrored halves, whose backs are capped with hydrogen and face each other across a gap.", "check_against_measurements": {"summary": "Barriers for holes were compared with 18 photoemission values from three groups, mostly of simple oxides on GaN. A change of insulator within one group's values was 0.63 eV off, against 1.03 eV for predicting no change, but among the metal oxides alone it was hardly better than predicting no change. Barriers for electrons failed the same check (1.6 eV off, no better than no change), and oxynitrides, the interface's own dipole and the other properties are unchecked.", "properties": {"barrier for holes": {"bar": "missed, with an error in a change of 0.63 eV, where 0.5 was allowed and predicting no change gives 1.03", "least_change_taken_as_resolved": "0.65 eV"}}, "failed": {"barrier for electrons": "an error in a change of 1.63 eV, against a bar of 0.50 and 1.60 for predicting no change"}}, "known_limit": "Against 12 measured cases on GaN and SiC, ten of this method's conduction edges were within about 0.8 eV, as often high as low. MgO's was about 3 eV too low, and that of an oxide of Al and Ti 1.5 eV too high. So a change in the barrier for electrons between insulators was no better than predicting none.", "caveats": ["By our own rule, a cell is partly crystallised if its cations' strongest Bragg peak is over half a perfect crystal's. Glassy ones have 0.15 to 0.4 of it, and some lie between.", "The hybrid's gaps of these glasses can miss those of real films by about 2 eV either way. Silica's is 9.9 eV against a measured 8.9 (Afanas'ev and Stesmans, 2000), and MgO's barriers on GaN are 2.3 eV for holes and 0.1 for electrons, against a measured 1.2 and 2.8 (Supardan and colleagues, 2019)."], "against_photoemission": "This very pair wasn't compared. In the check's HfO₂ on 4H-SiC, the insulator's conduction edge over the channel's valence edge is 0.23 eV above one group's measured value, and the barrier for holes is 0.57 eV above one group's measured value. This design may miss by another amount.", "quench_ps": 13.8, "partly_crystallised": false, "strongest_bragg_peak_of_the_cations": 0.436, "barriers_ev": {"electrons": 0.786, "holes": 2.141}, "r2scan_gap_at_one_k_point_ev": 2.678, "largest_force_left_ev_angstrom": 0.433, "structure_from_learned_potential": {"lattice_angstrom": [[9.228, 5.328, 0.0], [-9.228, 5.328, 0.0], [0.0, 0.0, 43.628]], "sites_fractional": [["Si", 0.9965, 0.5049, 0.6282], ["Si", 0.1675, 0.8343, 0.6274], ["Si", 0.001, 0.0029, 0.6292], ["Si", 0.1695, 0.3367, 0.6282], ["Si", 0.3269, 0.6669, 0.63], ["Si", 0.3331, 0.1691, 0.6273], ["Si", 0.4985, 0.5053, 0.6276], ["Si", 0.6655, 0.8393, 0.6297], ["Si", 0.5014, 0.0048, 0.6274], ["Si", 0.6649, 0.3396, 0.6297], ["Si", 0.8331, 0.6717, 0.6275], ["Si", 0.8399, 0.1683, 0.6308], ["C", 0.1641, 0.6675, 0.6133], ["C", 0.3338, 0.0028, 0.6136], ["C", 0.1672, 0.1688, 0.6138], ["C", 0.3321, 0.5043, 0.614], ["C", 0.4962, 0.8342, 0.6147], ["C", 0.4994, 0.3362, 0.6138], ["C", 0.6659, 0.672, 0.6143], ["C", 0.8346, 0.0025, 0.6143], ["C", 0.6717, 0.1727, 0.6159], ["C", 0.83, 0.5019, 0.6137], ["C", 0.0019, 0.8373, 0.6142], ["C", 0.0008, 0.3371, 0.6154], ["Si", 0.1663, 0.6666, 0.5704], ["Si", 0.3333, 0.0003, 0.5702], ["Si", 0.1666, 0.1669, 0.5705], ["Si", 0.3329, 0.501, 0.5707], ["Si", 0.499, 0.833, 0.571], ["Si", 0.5001, 0.3338, 0.5705], ["Si", 0.6665, 0.668, 0.5708], ["Si", 0.8335, 0.0005, 0.571], ["Si", 0.6683, 0.1681, 0.5713], ["Si", 0.8324, 0.4999, 0.5705], ["Si", 0.0003, 0.8342, 0.5706], ["Si", 0.9998, 0.3336, 0.5711], ["C", 0.1667, 0.5, 0.5561], ["C", 0.3333, 0.8333, 0.5561], ["C", 0.1667, 1.0, 0.5561], ["C", 0.3333, 0.3333, 0.5561], ["C", 0.5, 0.6667, 0.5561], ["C", 0.5, 0.1667, 0.5561], ["C", 0.6667, 0.5, 0.5561], ["C", 0.8333, 0.8333, 0.5561], ["C", 0.6667, 1.0, 0.5561], ["C", 0.8333, 0.3333, 0.5561], ["C", 0.0, 0.6667, 0.5561], ["C", 0.0, 0.1667, 0.5561], ["Si", 0.1667, 0.5, 0.5127], ["Si", 0.3333, 0.8333, 0.5127], ["Si", 0.1667, 1.0, 0.5127], ["Si", 0.3333, 0.3333, 0.5127], ["Si", 0.5, 0.6667, 0.5127], ["Si", 0.5, 0.1667, 0.5127], ["Si", 0.6667, 0.5, 0.5127], ["Si", 0.8333, 0.8333, 0.5127], ["Si", 0.6667, 1.0, 0.5127], ["Si", 0.8333, 0.3333, 0.5127], ["Si", 0.0, 0.6667, 0.5127], ["Si", 0.0, 0.1667, 0.5127], ["C", 0.1667, 0.6667, 0.4982], ["C", 0.3333, 0.0, 0.4982], ["C", 0.1667, 0.1667, 0.4982], ["C", 0.3333, 0.5, 0.4982], ["C", 0.5, 0.8333, 0.4982], ["C", 0.5, 0.3333, 0.4982], ["C", 0.6667, 0.6667, 0.4982], ["C", 0.8333, 0.0, 0.4982], ["C", 0.6667, 0.1667, 0.4982], ["C", 0.8333, 0.5, 0.4982], ["C", 0.0, 0.8333, 0.4982], ["C", 0.0, 0.3333, 0.4982], ["Si", 0.1667, 0.6667, 0.455], ["Si", 0.3333, 0.0, 0.455], ["Si", 0.1667, 0.1667, 0.455], ["Si", 0.3333, 0.5, 0.455], ["Si", 0.5, 0.8333, 0.455], ["Si", 0.5, 0.3333, 0.455], ["Si", 0.6667, 0.6667, 0.455], ["Si", 0.8333, 0.0, 0.455], ["Si", 0.6667, 0.1667, 0.455], ["Si", 0.8333, 0.5, 0.455], ["Si", 0.0, 0.8333, 0.455], ["Si", 0.0, 0.3333, 0.455], ["C", 1.0, 0.5, 0.4407], ["C", 0.1667, 0.8333, 0.4407], ["C", 0.0, 0.0, 0.4407], ["C", 0.1667, 0.3333, 0.4407], ["C", 0.3333, 0.6667, 0.4407], ["C", 0.3333, 0.1667, 0.4407], ["C", 0.5, 0.5, 0.4407], ["C", 0.6667, 0.8333, 0.4407], ["C", 0.5, 1.0, 0.4407], ["C", 0.6667, 0.3333, 0.4407], ["C", 0.8333, 0.6667, 0.4407], ["C", 0.8333, 0.1667, 0.4407], ["Si", 1.0, 0.5, 0.3973], ["Si", 0.1667, 0.8333, 0.3973], ["Si", 0.0, 0.0, 0.3973], ["Si", 0.1667, 0.3333, 0.3973], ["Si", 0.3333, 0.6667, 0.3973], ["Si", 0.3333, 0.1667, 0.3973], ["Si", 0.5, 0.5, 0.3973], ["Si", 0.6667, 0.8333, 0.3973], ["Si", 0.5, 1.0, 0.3973], ["Si", 0.6667, 0.3333, 0.3973], ["Si", 0.8333, 0.6667, 0.3973], ["Si", 0.8333, 0.1667, 0.3973], ["C", 0.1667, 0.6667, 0.3828], ["C", 0.3333, 0.0, 0.3828], ["C", 0.1667, 0.1667, 0.3828], ["C", 0.3333, 0.5, 0.3828], ["C", 0.5, 0.8333, 0.3828], ["C", 0.5, 0.3333, 0.3828], ["C", 0.6667, 0.6667, 0.3828], ["C", 0.8333, 0.0, 0.3828], ["C", 0.6667, 0.1667, 0.3828], ["C", 0.8333, 0.5, 0.3828], ["C", 0.0, 0.8333, 0.3828], ["C", 0.0, 0.3333, 0.3828], ["H", 0.1667, 0.6667, 0.3583], ["H", 0.3333, 0.0, 0.3583], ["H", 0.1667, 0.1667, 0.3583], ["H", 0.3333, 0.5, 0.3583], ["H", 0.5, 0.8333, 0.3583], ["H", 0.5, 0.3333, 0.3583], ["H", 0.6667, 0.6667, 0.3583], ["H", 0.8333, 0.0, 0.3583], ["H", 0.6667, 0.1667, 0.3583], ["H", 0.8333, 0.5, 0.3583], ["H", 0.0, 0.8333, 0.3583], ["H", 0.0, 0.3333, 0.3583], ["Si", 0.9979, 0.505, 0.9988], ["Si", 0.1677, 0.8342, 0.0001], ["Si", 0.003, 0.0053, 0.0008], ["Si", 0.1664, 0.3365, 0.0001], ["Si", 0.3344, 0.6691, 0.0007], ["Si", 0.3311, 0.1676, 0.9996], ["Si", 0.4988, 0.4987, 0.0006], ["Si", 0.6689, 0.8341, 0.0002], ["Si", 0.4993, 0.0002, 0.0013], ["Si", 0.6644, 0.3321, 0.0007], ["Si", 0.8252, 0.6624, 0.0006], ["Si", 0.8299, 0.1642, 0.9985], ["C", 0.1662, 0.6677, 0.0146], ["C", 0.332, 0.0011, 0.0142], ["C", 0.1676, 0.1701, 0.015], ["C", 0.333, 0.5014, 0.0143], ["C", 0.502, 0.8349, 0.0147], ["C", 0.4981, 0.3315, 0.0147], ["C", 0.6637, 0.6664, 0.0151], ["C", 0.8345, 0.0021, 0.0145], ["C", 0.6663, 0.1667, 0.0144], ["C", 0.8304, 0.4992, 0.0147], ["C", 0.9979, 0.8325, 0.0131], ["C", 0.9971, 0.3349, 0.0124], ["Si", 0.1663, 0.6667, 0.0577], ["Si", 0.333, 0.0002, 0.0577], ["Si", 0.167, 0.1675, 0.0579], ["Si", 0.3332, 0.5002, 0.0577], ["Si", 0.5006, 0.8336, 0.0578], ["Si", 0.4995, 0.3328, 0.0578], ["Si", 0.6661, 0.6666, 0.058], ["Si", 0.8336, 0.0007, 0.0577], ["Si", 0.667, 0.1668, 0.0577], ["Si", 0.8329, 0.4998, 0.0578], ["Si", 0.9996, 0.833, 0.0573], ["Si", 0.9992, 0.3335, 0.0569], ["C", 0.1667, 0.5, 0.072], ["C", 0.3333, 0.8333, 0.072], ["C", 0.1667, 1.0, 0.072], ["C", 0.3333, 0.3333, 0.072], ["C", 0.5, 0.6667, 0.072], ["C", 0.5, 0.1667, 0.072], ["C", 0.6667, 0.5, 0.072], ["C", 0.8333, 0.8333, 0.072], ["C", 0.6667, 1.0, 0.072], ["C", 0.8333, 0.3333, 0.072], ["C", 0.0, 0.6667, 0.072], ["C", 0.0, 0.1667, 0.072], ["Si", 0.1667, 0.5, 0.1154], ["Si", 0.3333, 0.8333, 0.1154], ["Si", 0.1667, 1.0, 0.1154], ["Si", 0.3333, 0.3333, 0.1154], ["Si", 0.5, 0.6667, 0.1154], ["Si", 0.5, 0.1667, 0.1154], ["Si", 0.6667, 0.5, 0.1154], ["Si", 0.8333, 0.8333, 0.1154], ["Si", 0.6667, 1.0, 0.1154], ["Si", 0.8333, 0.3333, 0.1154], ["Si", 0.0, 0.6667, 0.1154], ["Si", 0.0, 0.1667, 0.1154], ["C", 0.1667, 0.6667, 0.1299], ["C", 0.3333, 0.0, 0.1299], ["C", 0.1667, 0.1667, 0.1299], ["C", 0.3333, 0.5, 0.1299], ["C", 0.5, 0.8333, 0.1299], ["C", 0.5, 0.3333, 0.1299], ["C", 0.6667, 0.6667, 0.1299], ["C", 0.8333, 0.0, 0.1299], ["C", 0.6667, 0.1667, 0.1299], ["C", 0.8333, 0.5, 0.1299], ["C", 0.0, 0.8333, 0.1299], ["C", 0.0, 0.3333, 0.1299], ["Si", 0.1667, 0.6667, 0.1731], ["Si", 0.3333, 0.0, 0.1731], ["Si", 0.1667, 0.1667, 0.1731], ["Si", 0.3333, 0.5, 0.1731], ["Si", 0.5, 0.8333, 0.1731], ["Si", 0.5, 0.3333, 0.1731], ["Si", 0.6667, 0.6667, 0.1731], ["Si", 0.8333, 0.0, 0.1731], ["Si", 0.6667, 0.1667, 0.1731], ["Si", 0.8333, 0.5, 0.1731], ["Si", 0.0, 0.8333, 0.1731], ["Si", 0.0, 0.3333, 0.1731], ["C", 1.0, 0.5, 0.1874], ["C", 0.1667, 0.8333, 0.1874], ["C", 0.0, 0.0, 0.1874], ["C", 0.1667, 0.3333, 0.1874], ["C", 0.3333, 0.6667, 0.1874], ["C", 0.3333, 0.1667, 0.1874], ["C", 0.5, 0.5, 0.1874], ["C", 0.6667, 0.8333, 0.1874], ["C", 0.5, 1.0, 0.1874], ["C", 0.6667, 0.3333, 0.1874], ["C", 0.8333, 0.6667, 0.1874], ["C", 0.8333, 0.1667, 0.1874], ["Si", 1.0, 0.5, 0.2308], ["Si", 0.1667, 0.8333, 0.2308], ["Si", 0.0, 0.0, 0.2308], ["Si", 0.1667, 0.3333, 0.2308], ["Si", 0.3333, 0.6667, 0.2308], ["Si", 0.3333, 0.1667, 0.2308], ["Si", 0.5, 0.5, 0.2308], ["Si", 0.6667, 0.8333, 0.2308], ["Si", 0.5, 1.0, 0.2308], ["Si", 0.6667, 0.3333, 0.2308], ["Si", 0.8333, 0.6667, 0.2308], ["Si", 0.8333, 0.1667, 0.2308], ["C", 0.1667, 0.6667, 0.2453], ["C", 0.3333, 0.0, 0.2453], ["C", 0.1667, 0.1667, 0.2453], ["C", 0.3333, 0.5, 0.2453], ["C", 0.5, 0.8333, 0.2453], ["C", 0.5, 0.3333, 0.2453], ["C", 0.6667, 0.6667, 0.2453], ["C", 0.8333, 0.0, 0.2453], ["C", 0.6667, 0.1667, 0.2453], ["C", 0.8333, 0.5, 0.2453], ["C", 0.0, 0.8333, 0.2453], ["C", 0.0, 0.3333, 0.2453], ["H", 0.1667, 0.6667, 0.2698], ["H", 0.3333, 0.0, 0.2698], ["H", 0.1667, 0.1667, 0.2698], ["H", 0.3333, 0.5, 0.2698], ["H", 0.5, 0.8333, 0.2698], ["H", 0.5, 0.3333, 0.2698], ["H", 0.6667, 0.6667, 0.2698], ["H", 0.8333, 0.0, 0.2698], ["H", 0.6667, 0.1667, 0.2698], ["H", 0.8333, 0.5, 0.2698], ["H", 0.0, 0.8333, 0.2698], ["H", 0.0, 0.3333, 0.2698], ["O", 0.9991, 0.462, 0.8581], ["Hf", 0.663, 0.0126, 0.6953], ["O", 0.1043, 0.0582, 0.7307], ["O", 0.1726, 0.8322, 0.9618], ["O", 0.3406, 0.1674, 0.666], ["O", 0.6305, 0.616, 0.8999], ["Hf", 0.8133, 0.9939, 0.8012], ["Hf", 0.2907, 0.1816, 0.7598], ["O", 0.5055, 0.0198, 0.6654], ["O", 0.8083, 0.1474, 0.9608], ["O", 0.6449, 0.5863, 0.7819], ["O", 0.7354, 0.3712, 0.8354], ["O", 0.4721, 0.614, 0.7414], ["O", 0.5021, 0.9961, 0.907], ["O", 0.3881, 0.7179, 0.8981], ["O", 0.8105, 0.2191, 0.8959], ["O", 0.4129, 0.1695, 0.7238], ["Zr", 0.3455, 0.8214, 0.933], ["O", 0.8609, 0.9091, 0.8468], ["Hf", 0.6933, 0.707, 0.7423], ["O", 0.172, 0.3383, 0.9624], ["Hf", 0.9606, 0.5389, 0.8124], ["O", 0.6119, 0.2955, 0.9054], ["O", 0.0113, 0.0174, 0.6667], ["O", 0.6087, 0.8327, 0.7893], ["O", 0.1761, 0.8386, 0.7218], ["O", 0.4953, 0.0001, 0.9634], ["Hf", 0.4592, 0.8015, 0.7503], ["O", 0.3845, 0.4239, 0.8303], ["O", 0.5057, 0.4895, 0.9638], ["O", 0.9868, 0.52, 0.6659], ["O", 0.3841, 0.3647, 0.9081], ["Hf", 0.2042, 0.6464, 0.8689], ["O", 0.0435, 0.7225, 0.7859], ["O", 0.507, 0.717, 0.8496], ["O", 0.18, 0.6522, 0.8235], ["O", 0.7337, 0.1949, 0.7207], ["Hf", 0.1503, 0.6564, 0.6964], ["O", 0.172, 0.3269, 0.6658], ["O", 0.2346, 0.4732, 0.8668], ["O", 0.8645, 0.8707, 0.7724], ["Hf", 0.4653, 0.3537, 0.6946], ["Hf", 0.8461, 0.9345, 0.9325], ["O", 0.6689, 0.881, 0.7293], ["Zr", 0.3365, 0.9989, 0.6955], ["Hf", 0.8127, 0.5325, 0.6957], ["O", 0.0398, 0.423, 0.789], ["Hf", 0.8031, 0.3864, 0.8771], ["O", 0.4883, 0.499, 0.6647], ["O", 0.3289, 0.5741, 0.7905], ["O", 0.9936, 0.5311, 0.962], ["O", 0.4578, 0.2429, 0.7883], ["Hf", 0.2085, 0.2248, 0.9335], ["O", 0.3178, 0.1669, 0.9619], ["Hf", 0.8151, 0.7253, 0.8677], ["O", 0.6331, 0.4916, 0.7204], ["O", 0.9597, 0.5219, 0.7226], ["O", 0.8104, 0.6486, 0.9628], ["O", 0.8717, 0.7231, 0.7236], ["O", 0.9413, 0.6701, 0.8472], ["O", 0.92, 0.8189, 0.9112], ["O", 0.2124, 0.2981, 0.7806], ["O", 0.1823, 0.8339, 0.6653], ["O", 0.3004, 0.3334, 0.722], ["O", 0.3408, 0.6853, 0.9636], ["O", 0.7953, 0.43, 0.7791], ["O", 0.7057, 0.0357, 0.8414], ["Hf", 0.2504, 0.4611, 0.7488], ["O", 0.46, 0.9277, 0.7171], ["O", 0.0216, 0.1216, 0.9069], ["O", 0.8318, 0.5431, 0.9067], ["O", 0.1882, 0.9987, 0.7849], ["O", 0.0148, 0.0232, 0.9632], ["Zr", 0.6558, 0.1617, 0.9327], ["O", 0.8374, 0.674, 0.6646], ["Hf", 0.4437, 0.5188, 0.8729], ["Zr", 0.0629, 0.1791, 0.6966], ["O", 0.2986, 0.6562, 0.6673], ["O", 0.6395, 0.5706, 0.842], ["O", 0.1509, 0.7231, 0.9067], ["O", 0.0491, 0.3212, 0.7286], ["O", 0.7241, 0.938, 0.8978], ["Hf", 0.9856, 0.6844, 0.9357], ["O", 0.6617, 0.8602, 0.6664], ["O", 0.8522, 0.1581, 0.669], ["O", 0.6569, 0.3583, 0.6683], ["O", 0.3926, 0.8915, 0.7818], ["Hf", 0.5377, 0.9044, 0.8688], ["O", 0.6595, 0.3256, 0.9625], ["O", 0.8276, 0.1449, 0.7766], ["O", 0.3449, 0.8759, 0.8523], ["Hf", 0.6132, 0.4635, 0.9297], ["Zr", 0.1699, 0.3864, 0.8195], ["Hf", 0.8764, 0.3211, 0.7505], ["O", 0.6881, 0.8385, 0.9631], ["Hf", 0.6249, 0.4095, 0.8033], ["O", 0.2531, 0.643, 0.7343], ["Zr", 0.2445, 0.8614, 0.8085], ["Hf", 0.0338, 0.8574, 0.7519], ["O", 0.0058, 0.1882, 0.8318], ["Hf", 0.5198, 0.6356, 0.8086], ["Hf", 0.8874, 0.0998, 0.8698]]}, "structure_after_r2scan": {"lattice_angstrom": [[9.228, 5.328, 0.0], [-9.228, 5.328, 0.0], [0.0, 0.0, 43.628]], "sites_fractional": [["Si", 0.9972, 0.5029, 0.6275], ["Si", 0.167, 0.8316, 0.628], ["Si", 0.998, 0.0016, 0.629], ["Si", 0.1667, 0.3347, 0.6281], ["Si", 0.3288, 0.6651, 0.6286], ["Si", 0.3296, 0.1657, 0.6279], ["Si", 0.4969, 0.5015, 0.6278], ["Si", 0.6647, 0.8348, 0.6285], ["Si", 0.4996, 0.0027, 0.6274], ["Si", 0.6652, 0.3367, 0.629], ["Si", 0.8324, 0.6686, 0.6281], ["Si", 0.8315, 0.1645, 0.6293], ["C", 0.1645, 0.6663, 0.6131], ["C", 0.3319, 0.0009, 0.614], ["C", 0.1653, 0.1672, 0.6138], ["C", 0.3316, 0.5011, 0.6136], ["C", 0.4965, 0.8335, 0.6142], ["C", 0.4975, 0.3328, 0.6143], ["C", 0.6652, 0.6678, 0.6142], ["C", 0.8326, 0.0, 0.6137], ["C", 0.6669, 0.1701, 0.6145], ["C", 0.8303, 0.5003, 0.6136], ["C", 0.0008, 0.8354, 0.6148], ["C", 0.9983, 0.3343, 0.6151], ["Si", 0.1663, 0.6665, 0.5703], ["Si", 0.3329, 0.0, 0.5705], ["Si", 0.1664, 0.1666, 0.5706], ["Si", 0.3329, 0.5003, 0.5705], ["Si", 0.4991, 0.833, 0.5708], ["Si", 0.4996, 0.3329, 0.5707], ["Si", 0.6664, 0.667, 0.5708], ["Si", 0.8334, 0.9999, 0.5707], ["Si", 0.6671, 0.1676, 0.5708], ["Si", 0.8324, 0.4996, 0.5705], ["Si", 0.0001, 0.8338, 0.5709], ["Si", 0.9995, 0.3332, 0.571], ["C", 0.1667, 0.5, 0.5561], ["C", 0.3333, 0.8333, 0.5561], ["C", 0.1667, 1.0, 0.5561], ["C", 0.3333, 0.3333, 0.5561], ["C", 0.5, 0.6667, 0.5561], ["C", 0.5, 0.1667, 0.5561], ["C", 0.6667, 0.5, 0.5561], ["C", 0.8333, 0.8333, 0.5561], ["C", 0.6667, 1.0, 0.5561], ["C", 0.8333, 0.3333, 0.5561], ["C", 0.0, 0.6667, 0.5561], ["C", 0.0, 0.1667, 0.5561], ["Si", 0.1667, 0.5, 0.5127], ["Si", 0.3333, 0.8333, 0.5127], ["Si", 0.1667, 1.0, 0.5127], ["Si", 0.3333, 0.3333, 0.5127], ["Si", 0.5, 0.6667, 0.5127], ["Si", 0.5, 0.1667, 0.5127], ["Si", 0.6667, 0.5, 0.5127], ["Si", 0.8333, 0.8333, 0.5127], ["Si", 0.6667, 1.0, 0.5127], ["Si", 0.8333, 0.3333, 0.5127], ["Si", 0.0, 0.6667, 0.5127], ["Si", 0.0, 0.1667, 0.5127], ["C", 0.1667, 0.6667, 0.4982], ["C", 0.3333, 0.0, 0.4982], ["C", 0.1667, 0.1667, 0.4982], ["C", 0.3333, 0.5, 0.4982], ["C", 0.5, 0.8333, 0.4982], ["C", 0.5, 0.3333, 0.4982], ["C", 0.6667, 0.6667, 0.4982], ["C", 0.8333, 0.0, 0.4982], ["C", 0.6667, 0.1667, 0.4982], ["C", 0.8333, 0.5, 0.4982], ["C", 0.0, 0.8333, 0.4982], ["C", 0.0, 0.3333, 0.4982], ["Si", 0.1667, 0.6667, 0.455], ["Si", 0.3333, 0.0, 0.455], ["Si", 0.1667, 0.1667, 0.455], ["Si", 0.3333, 0.5, 0.455], ["Si", 0.5, 0.8333, 0.455], ["Si", 0.5, 0.3333, 0.455], ["Si", 0.6667, 0.6667, 0.455], ["Si", 0.8333, 0.0, 0.455], ["Si", 0.6667, 0.1667, 0.455], ["Si", 0.8333, 0.5, 0.455], ["Si", 0.0, 0.8333, 0.455], ["Si", 0.0, 0.3333, 0.455], ["C", 1.0, 0.5, 0.4407], ["C", 0.1667, 0.8333, 0.4407], ["C", 0.0, 0.0, 0.4407], ["C", 0.1667, 0.3333, 0.4407], ["C", 0.3333, 0.6667, 0.4407], ["C", 0.3333, 0.1667, 0.4407], ["C", 0.5, 0.5, 0.4407], ["C", 0.6667, 0.8333, 0.4407], ["C", 0.5, 1.0, 0.4407], ["C", 0.6667, 0.3333, 0.4407], ["C", 0.8333, 0.6667, 0.4407], ["C", 0.8333, 0.1667, 0.4407], ["Si", 1.0, 0.5, 0.3973], ["Si", 0.1667, 0.8333, 0.3973], ["Si", 0.0, 0.0, 0.3973], ["Si", 0.1667, 0.3333, 0.3973], ["Si", 0.3333, 0.6667, 0.3973], ["Si", 0.3333, 0.1667, 0.3973], ["Si", 0.5, 0.5, 0.3973], ["Si", 0.6667, 0.8333, 0.3973], ["Si", 0.5, 1.0, 0.3973], ["Si", 0.6667, 0.3333, 0.3973], ["Si", 0.8333, 0.6667, 0.3973], ["Si", 0.8333, 0.1667, 0.3973], ["C", 0.1667, 0.6667, 0.3828], ["C", 0.3333, 0.0, 0.3828], ["C", 0.1667, 0.1667, 0.3828], ["C", 0.3333, 0.5, 0.3828], ["C", 0.5, 0.8333, 0.3828], ["C", 0.5, 0.3333, 0.3828], ["C", 0.6667, 0.6667, 0.3828], ["C", 0.8333, 0.0, 0.3828], ["C", 0.6667, 0.1667, 0.3828], ["C", 0.8333, 0.5, 0.3828], ["C", 0.0, 0.8333, 0.3828], ["C", 0.0, 0.3333, 0.3828], ["H", 0.1667, 0.6667, 0.3583], ["H", 0.3333, 0.0, 0.3583], ["H", 0.1667, 0.1667, 0.3583], ["H", 0.3333, 0.5, 0.3583], ["H", 0.5, 0.8333, 0.3583], ["H", 0.5, 0.3333, 0.3583], ["H", 0.6667, 0.6667, 0.3583], ["H", 0.8333, 0.0, 0.3583], ["H", 0.6667, 0.1667, 0.3583], ["H", 0.8333, 0.5, 0.3583], ["H", 0.0, 0.8333, 0.3583], ["H", 0.0, 0.3333, 0.3583], ["Si", 0.9994, 0.5005, 0.999], ["Si", 0.1697, 0.8309, 0.9987], ["Si", 0.005, 0.003, 0.0013], ["Si", 0.1681, 0.3349, 1.0], ["Si", 0.3366, 0.6662, 0.001], ["Si", 0.3348, 0.1664, 1.0], ["Si", 0.5037, 0.4984, 1.0], ["Si", 0.6706, 0.8338, 0.9999], ["Si", 0.5014, 0.9991, 0.001], ["Si", 0.6663, 0.3304, 0.0002], ["Si", 0.8347, 0.6697, 0.9997], ["Si", 0.8338, 0.1654, 0.9994], ["C", 0.1677, 0.6654, 0.0141], ["C", 0.3334, 0.9987, 0.0137], ["C", 0.1698, 0.1689, 0.0148], ["C", 0.336, 0.4994, 0.0139], ["C", 0.5034, 0.8337, 0.0145], ["C", 0.5009, 0.331, 0.0146], ["C", 0.6683, 0.6669, 0.0143], ["C", 0.8367, 0.001, 0.0144], ["C", 0.668, 0.1658, 0.0145], ["C", 0.8326, 0.5005, 0.0135], ["C", 0.0039, 0.8339, 0.0137], ["C", 0.0004, 0.334, 0.0133], ["Si", 0.1665, 0.6664, 0.0574], ["Si", 0.3329, 0.9995, 0.0575], ["Si", 0.1672, 0.1672, 0.0579], ["Si", 0.3338, 0.4997, 0.0575], ["Si", 0.5009, 0.8334, 0.0578], ["Si", 0.5, 0.3327, 0.0577], ["Si", 0.667, 0.6666, 0.0576], ["Si", 0.8338, 0.0003, 0.0576], ["Si", 0.6668, 0.1665, 0.0577], ["Si", 0.8328, 0.5001, 0.0573], ["Si", 0.0008, 0.8331, 0.0575], ["Si", 0.9999, 0.3335, 0.0572], ["C", 0.1667, 0.5, 0.072], ["C", 0.3333, 0.8333, 0.072], ["C", 0.1667, 1.0, 0.072], ["C", 0.3333, 0.3333, 0.072], ["C", 0.5, 0.6667, 0.072], ["C", 0.5, 0.1667, 0.072], ["C", 0.6667, 0.5, 0.072], ["C", 0.8333, 0.8333, 0.072], ["C", 0.6667, 1.0, 0.072], ["C", 0.8333, 0.3333, 0.072], ["C", 0.0, 0.6667, 0.072], ["C", 0.0, 0.1667, 0.072], ["Si", 0.1667, 0.5, 0.1154], ["Si", 0.3333, 0.8333, 0.1154], ["Si", 0.1667, 1.0, 0.1154], ["Si", 0.3333, 0.3333, 0.1154], ["Si", 0.5, 0.6667, 0.1154], ["Si", 0.5, 0.1667, 0.1154], ["Si", 0.6667, 0.5, 0.1154], ["Si", 0.8333, 0.8333, 0.1154], ["Si", 0.6667, 1.0, 0.1154], ["Si", 0.8333, 0.3333, 0.1154], ["Si", 0.0, 0.6667, 0.1154], ["Si", 0.0, 0.1667, 0.1154], ["C", 0.1667, 0.6667, 0.1299], ["C", 0.3333, 0.0, 0.1299], ["C", 0.1667, 0.1667, 0.1299], ["C", 0.3333, 0.5, 0.1299], ["C", 0.5, 0.8333, 0.1299], ["C", 0.5, 0.3333, 0.1299], ["C", 0.6667, 0.6667, 0.1299], ["C", 0.8333, 0.0, 0.1299], ["C", 0.6667, 0.1667, 0.1299], ["C", 0.8333, 0.5, 0.1299], ["C", 0.0, 0.8333, 0.1299], ["C", 0.0, 0.3333, 0.1299], ["Si", 0.1667, 0.6667, 0.1731], ["Si", 0.3333, 0.0, 0.1731], ["Si", 0.1667, 0.1667, 0.1731], ["Si", 0.3333, 0.5, 0.1731], ["Si", 0.5, 0.8333, 0.1731], ["Si", 0.5, 0.3333, 0.1731], ["Si", 0.6667, 0.6667, 0.1731], ["Si", 0.8333, 0.0, 0.1731], ["Si", 0.6667, 0.1667, 0.1731], ["Si", 0.8333, 0.5, 0.1731], ["Si", 0.0, 0.8333, 0.1731], ["Si", 0.0, 0.3333, 0.1731], ["C", 1.0, 0.5, 0.1874], ["C", 0.1667, 0.8333, 0.1874], ["C", 0.0, 0.0, 0.1874], ["C", 0.1667, 0.3333, 0.1874], ["C", 0.3333, 0.6667, 0.1874], ["C", 0.3333, 0.1667, 0.1874], ["C", 0.5, 0.5, 0.1874], ["C", 0.6667, 0.8333, 0.1874], ["C", 0.5, 1.0, 0.1874], ["C", 0.6667, 0.3333, 0.1874], ["C", 0.8333, 0.6667, 0.1874], ["C", 0.8333, 0.1667, 0.1874], ["Si", 1.0, 0.5, 0.2308], ["Si", 0.1667, 0.8333, 0.2308], ["Si", 0.0, 0.0, 0.2308], ["Si", 0.1667, 0.3333, 0.2308], ["Si", 0.3333, 0.6667, 0.2308], ["Si", 0.3333, 0.1667, 0.2308], ["Si", 0.5, 0.5, 0.2308], ["Si", 0.6667, 0.8333, 0.2308], ["Si", 0.5, 1.0, 0.2308], ["Si", 0.6667, 0.3333, 0.2308], ["Si", 0.8333, 0.6667, 0.2308], ["Si", 0.8333, 0.1667, 0.2308], ["C", 0.1667, 0.6667, 0.2453], ["C", 0.3333, 0.0, 0.2453], ["C", 0.1667, 0.1667, 0.2453], ["C", 0.3333, 0.5, 0.2453], ["C", 0.5, 0.8333, 0.2453], ["C", 0.5, 0.3333, 0.2453], ["C", 0.6667, 0.6667, 0.2453], ["C", 0.8333, 0.0, 0.2453], ["C", 0.6667, 0.1667, 0.2453], ["C", 0.8333, 0.5, 0.2453], ["C", 0.0, 0.8333, 0.2453], ["C", 0.0, 0.3333, 0.2453], ["H", 0.1667, 0.6667, 0.2698], ["H", 0.3333, 0.0, 0.2698], ["H", 0.1667, 0.1667, 0.2698], ["H", 0.3333, 0.5, 0.2698], ["H", 0.5, 0.8333, 0.2698], ["H", 0.5, 0.3333, 0.2698], ["H", 0.6667, 0.6667, 0.2698], ["H", 0.8333, 0.0, 0.2698], ["H", 0.6667, 0.1667, 0.2698], ["H", 0.8333, 0.5, 0.2698], ["H", 0.0, 0.8333, 0.2698], ["H", 0.0, 0.3333, 0.2698], ["O", 0.006, 0.421, 0.8486], ["Hf", 0.659, 0.9932, 0.6934], ["O", 0.1554, 0.0364, 0.7259], ["O", 0.1742, 0.8194, 0.96], ["O", 0.3276, 0.1609, 0.6672], ["O", 0.6283, 0.5671, 0.8995], ["Hf", 0.8256, 0.968, 0.8023], ["Hf", 0.3241, 0.1775, 0.7595], ["O", 0.5026, 0.0142, 0.6655], ["O", 0.8205, 0.1584, 0.9619], ["O", 0.6776, 0.5747, 0.785], ["O", 0.6697, 0.2753, 0.841], ["O", 0.4787, 0.5839, 0.7544], ["O", 0.5223, 0.971, 0.9078], ["O", 0.4003, 0.6975, 0.9004], ["O", 0.8208, 0.1857, 0.8934], ["O", 0.4441, 0.1688, 0.7222], ["Zr", 0.3527, 0.8099, 0.9334], ["O", 0.8641, 0.8565, 0.8474], ["Hf", 0.7097, 0.689, 0.7457], ["O", 0.1683, 0.3284, 0.9621], ["Hf", 0.9971, 0.5297, 0.8068], ["O", 0.6237, 0.2692, 0.905], ["O", 0.0066, 0.0172, 0.6667], ["O", 0.6233, 0.803, 0.7901], ["O", 0.1854, 0.8068, 0.7226], ["O", 0.4977, 0.9956, 0.963], ["Hf", 0.4698, 0.7794, 0.7493], ["O", 0.3665, 0.3718, 0.833], ["O", 0.5175, 0.4903, 0.9631], ["O", 0.9923, 0.5197, 0.6653], ["O", 0.3712, 0.3246, 0.9083], ["Hf", 0.2318, 0.6244, 0.869], ["O", 0.0771, 0.7204, 0.785], ["O", 0.4702, 0.6713, 0.8488], ["O", 0.1928, 0.661, 0.8266], ["O", 0.7292, 0.1608, 0.723], ["Hf", 0.1623, 0.637, 0.6964], ["O", 0.1687, 0.3271, 0.6657], ["O", 0.2269, 0.4343, 0.87], ["O", 0.8902, 0.8642, 0.7712], ["Hf", 0.4832, 0.3488, 0.6939], ["Hf", 0.8496, 0.8773, 0.934], ["O", 0.6637, 0.843, 0.7279], ["Zr", 0.3335, 0.9846, 0.6973], ["Hf", 0.8275, 0.5268, 0.6958], ["O", 0.0619, 0.4011, 0.7842], ["Hf", 0.8133, 0.3512, 0.8721], ["O", 0.4868, 0.4893, 0.665], ["O", 0.3111, 0.5337, 0.7971], ["O", 0.9901, 0.5113, 0.9618], ["O", 0.4911, 0.2557, 0.7864], ["Hf", 0.1914, 0.1976, 0.9358], ["O", 0.3292, 0.169, 0.9618], ["Hf", 0.8077, 0.6698, 0.8677], ["O", 0.645, 0.4912, 0.72], ["O", 0.9668, 0.4903, 0.7219], ["O", 0.8476, 0.6899, 0.9613], ["O", 0.8898, 0.7052, 0.7258], ["O", 0.8731, 0.5661, 0.8387], ["O", 0.9328, 0.7849, 0.9063], ["O", 0.2156, 0.2618, 0.7813], ["O", 0.1851, 0.8282, 0.6658], ["O", 0.316, 0.3254, 0.7229], ["O", 0.3444, 0.6747, 0.9636], ["O", 0.8126, 0.3987, 0.7817], ["O", 0.7144, 0.9918, 0.8418], ["Hf", 0.243, 0.4319, 0.7534], ["O", 0.4566, 0.9009, 0.7159], ["O", 0.0216, 0.0763, 0.9075], ["O", 0.8507, 0.517, 0.901], ["O", 0.2225, 0.9934, 0.7837], ["O", 0.0174, 0.0129, 0.963], ["Zr", 0.668, 0.1454, 0.9326], ["O", 0.8367, 0.6644, 0.6652], ["Hf", 0.437, 0.4814, 0.8722], ["Zr", 0.1101, 0.176, 0.6968], ["O", 0.3073, 0.6532, 0.6658], ["O", 0.6194, 0.5411, 0.8419], ["O", 0.1612, 0.6971, 0.9048], ["O", 0.0523, 0.2792, 0.7289], ["O", 0.7327, 0.8898, 0.8983], ["Hf", 0.9886, 0.6534, 0.9325], ["O", 0.6596, 0.8446, 0.6652], ["O", 0.8202, 0.1488, 0.6664], ["O", 0.6619, 0.354, 0.6679], ["O", 0.416, 0.8732, 0.7821], ["Hf", 0.55, 0.8722, 0.8704], ["O", 0.6581, 0.3161, 0.9621], ["O", 0.8378, 0.1198, 0.7783], ["O", 0.3756, 0.8732, 0.8531], ["Hf", 0.5716, 0.4029, 0.9292], ["Zr", 0.166, 0.3401, 0.8219], ["Hf", 0.8805, 0.2877, 0.7498], ["O", 0.6887, 0.839, 0.9627], ["Hf", 0.657, 0.3966, 0.8081], ["O", 0.2727, 0.6132, 0.7321], ["Zr", 0.2814, 0.8669, 0.8098], ["Hf", 0.0576, 0.8468, 0.7519], ["O", 0.0058, 0.1352, 0.832], ["Hf", 0.5168, 0.6009, 0.8062], ["Hf", 0.8913, 0.0522, 0.8714]]}, "definitions": "The barrier for holes is the channel's valence edge less the insulator's, and that for electrons is the insulator's conduction edge less the channel's. By our own rule, the glass's valence edge passes over one filled level for every 20 anions, which in oxides usually puts it 0.2 to 0.7 eV under the highest, and with nitrogen can put it further. Its conduction edge passes over up to as many empty levels that are spread over fewer than ten atoms.", "run_times": ["r²SCAN and HSE06 on the channel's crystal (8 atoms): 8 s on 16 vCPUs (Intel Xeon).", "melt, quench and vibrations of the glass with PET-MAD, 6 runs (105 atoms): 1,433 to 2,146 s each on 4 vCPUs (AMD EPYC).", "r²SCAN relaxation of the glass in the DFT code, 6 runs (105 atoms): 159 to 619 s each on 16 vCPUs (AMD EPYC, Intel Xeon).", "levels of the glass in the DFT code, once with HSE06 and twice with dielectric-dependent PBE0, 6 runs (105 atoms): 418 to 557 s each on 16 vCPUs (AMD EPYC).", "melt and quench of the insulator on the channel with PET-MAD, 10 runs (270 atoms): 1,040 to 2,399 s each on 16 vCPUs (AMD EPYC, Intel Xeon).", "r²SCAN relaxation of the stack in the DFT code, 10 runs (366 atoms): 287 to 881 s each on 16 vCPUs (AMD EPYC, Intel Xeon)."]}